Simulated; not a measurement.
{"formula": "Bi2SiO5", "space_group": "C2/c", "property": "Seebeck coefficient against doping and temperature", "of": {"carriers": "electrons"}, "method": {"name": "Boltzmann equation at a constant relaxation time, on HSE06's bands with spin–orbit coupling, as our own script fitted them to its levels and r²SCAN's", "program": "The DFT code and BoltzTraP2 26.3.1", "known_error": "In our only tests with gaps over 1 eV in r²SCAN, on three oxides and TiCoSb, whose gaps reach 2.2 eV, it fell short of all 14 measured coefficients, typically by a third. Our checks add no k-points between the lines that a note describes, so a value can occasionally be off by several times what they show, above all where many bands cross near an edge, as in a supercell."}, "notes": ["Each mass is that of one parabolic band with as many electrons and the same conductivity or Seebeck coefficient.", "The values without an axis are for grains of all orientations side by side. In so low a symmetry the axes are the conductivity's principal ones, which are found anew at each doping and temperature.", "While one sign of carrier conducts, the coefficient depends on how the relaxation time changes with energy, and not on its length. The second set of values has scattering in proportion to the density of states, which in doped crystals missed measurements by more, nearly always falling short, and sometimes had the wrong sign.", "The highest power factor is sought among the dopings of 10¹⁷ to 10²¹ per cm³ that give the coefficient the carriers' own sign, and leave the Fermi level within 0.5 eV of the gap.", "Doping only moves the Fermi level in the static crystal's bands, which is crude at 10²¹ per cm³. Phonon drag and polarons are left out, and whether the crystal can be so doped or so heated isn't calculated.", "The remaining notes are on the crystal's structure and ground state.", "With spin–orbit coupling a gap in r²SCAN is usually too narrow, so it needn't be nearer the real one than the gap without."], "caution": "The crystal's structure or ground state is in some doubt; see the notes after the results.", "structure": {"cell": {"a": 14.447, "b": 6.884, "c": 11.095, "beta": 121.52}, "sites": [["Bi", "8f", 0.0471, 0.2461, 0.4877], ["Bi", "8f", 0.1474, 0.109, 0.8406], ["Si", "8f", 0.1802, 0.4176, 0.3211], ["O", "8f", 0.0208, 0.0788, 0.9004], ["O", "8f", 0.0987, 0.5223, 0.1707], ["O", "8f", 0.1269, 0.2117, 0.3286], ["O", "8f", 0.1932, 0.4461, 0.9505], ["O", "8f", 0.1998, 0.1151, 0.6569]], "relaxed_in": "r²SCAN", "starting_structure": "a calculated one from the Alexandria database"}, "values": {"net_doping_per_cm3": [1e+18, 1e+19, 1e+20, 1e+21], "seebeck_coefficient_microvolt_per_K": {"300 K": [-594, -397, -208, -57], "600 K": [-680, -482, -286, -101], "900 K": [-723, -525, -327, -136]}, "seebeck_coefficient_with_scattering_by_density_of_states_microvolt_per_K": {"300 K": [-530, -332, -142, -7], "600 K": [-624, -425, -230, -63], "900 K": [-681, -483, -286, -108]}, "seebeck_coefficient_by_axis_microvolt_per_K": {"best conducting": {"300 K": [-601, -403, -215, -68], "600 K": [-693, -495, -299, -118], "900 K": [-739, -540, -343, -153]}, "second": {"300 K": [-593, -396, -208, -55], "600 K": [-673, -475, -278, -84], "900 K": [-710, -512, -313, -116]}, "third": {"300 K": [-587, -389, -198, -38], "600 K": [-667, -469, -273, -89], "900 K": [-711, -513, -315, -124]}}, "conductivity_over_relaxation_time_1e18_per_ohm_m_s": {"300 K": [0.016, 0.16, 1.5, 9.0], "600 K": [0.01, 0.1, 0.96, 6.7], "900 K": [0.0071, 0.071, 0.69, 5.4]}, "conductivity_over_relaxation_time_by_axis_1e18_per_ohm_m_s": {"best conducting": {"300 K": [0.019, 0.19, 1.8, 12], "600 K": [0.013, 0.13, 1.2, 9.3], "900 K": [0.0096, 0.096, 0.94, 7.8]}, "second": {"300 K": [0.017, 0.17, 1.6, 9.4], "600 K": [0.01, 0.1, 0.96, 6.5], "900 K": [0.0068, 0.068, 0.66, 4.9]}, "third": {"300 K": [0.013, 0.13, 1.2, 5.9], "600 K": [0.0073, 0.072, 0.68, 4.4], "900 K": [0.0048, 0.048, 0.46, 3.4]}}, "fermi_level_above_the_conduction_band_bottom_eV": {"300 K": [-0.12, -0.06, 0.01, 0.11], "600 K": [-0.3, -0.18, -0.06, 0.09], "900 K": [-0.51, -0.33, -0.15, 0.05]}, "conductivity_mass_in_electron_masses": {"300 K": [1.7, 1.7, 1.8, 3.1], "600 K": [2.8, 2.8, 2.9, 4.2], "900 K": [4.0, 4.0, 4.1, 5.2]}, "seebeck_mass_in_electron_masses": {"300 K": [2.2, 2.2, 2.2, 1.9], "600 K": [2.1, 2.1, 2.1, 1.8], "900 K": [2.0, 2.0, 2.0, 1.8]}, "highest_power_factor_over_relaxation_time_1e10_W_per_m_K2_s": {"300 K": 7.0, "600 K": 10, "900 K": 11}, "doping_at_that_power_factor_per_cm3": {"300 K": 2e+20, "600 K": 3e+20, "900 K": 5e+20}, "seebeck_coefficient_at_that_power_factor_microvolt_per_K": {"300 K": -163, "600 K": -185, "900 K": -192}, "gap_of_these_bands_eV": 3.73}, "ground_state": {"method": "r²SCAN", "program": "dft", "energy_above_hull_meV_per_atom": 49, "magnetic_order": "none"}, "notes_on_the_results": {"notes": ["The bands are r²SCAN's, corrected by a fit to HSE06's own levels at 36 k-points. Near the edges the fit misses a point that is left out of it by about 5 meV, on average.", "The bands have a gap of 3.73 eV, against a gap of 2.99 eV in r²SCAN with spin–orbit coupling.", "Within 0.3 eV of their bottom, the conduction bands have minima at the zone-boundary point k = (0.5, 0.5, −0.5) (2 valleys) and at a point near k = (0, 0.47, 0.5) (2 valleys, 0.21 eV higher). Here k is in the reciprocal axes of the conventional cell. Valleys with a barrier of under 15 meV between them count as one. Where two bands cross, the interpolation can make the crossing look like a valley.", "The sums count the calculated bands' states within 1.2 eV of the band edges, with BoltzTraP2's limit on the Fermi function's argument (fd._FD_XMAX) set to 60. For the second set, our script finds the mean squared velocity at each energy in bins of 0.005 meV, on up to eight randomly shifted k-meshes.", "BoltzTraP2 interpolated the bands from 890 k-points that symmetry leaves distinct, and misses further points near the edges by about 1 meV. The crystal's lattice planes lie up to 9.5 Å apart, so each k-point near a band edge was put on a line of 16 across the zone, at right angles to those planes. As a check, the sums were repeated with lines of half as many, and with a Fourier series that is smoother from one line to the next, each time with other random shifts. That changes the given tables of Seebeck coefficients and conductivities by 1% or less, with a coefficient's size taken as at least 86 μV/K and at most 500.", "The remaining notes are on the crystal's structure and ground state.", "The crystal's relaxation moved far from the starting structure.", "Another structure of this formula, one from the Materials Project in space group Cmc2_1, lies 38 meV per atom below the crystal.", "Without spin–orbit coupling, a wide gap in r²SCAN of an oxide of Bi is typically within about 10% of the measured edge of absorption."]}, "run_times": {"this_property": ["r²SCAN+SOC single point with band energies, 5 runs (32 atoms, 24 k-points): from 11 s (bands at 4 k-points) to 1.9 min (bands at 48 k-points) on 16 vCPUs, summing to 4.0 min.", "Gaussian-process model of a hybrid's correction to the bands, 3 runs: 1 to 2 s each on 4 vCPUs (AMD EPYC), summing to 4 s.", "HSE06+SOC single point with band energies, 5 runs (32 atoms, 12 k-points, bands at 6 k-points, light settings): 3.0 to 6.9 min each on 32 vCPUs (Intel Xeon), summing to 20 min.", "r²SCAN+SOC single point with band energies, 14 runs (32 atoms, 24 k-points): from 63 s (bands at 59 k-points) to 17 min (bands at 58 k-points) on 16 vCPUs (Intel Xeon), summing to 51 min.", "BoltzTraP2, band interpolation and Boltzmann transport, 3 runs (32 atoms, 15 bands): from 16 s (450 irreducible k-points) to 19 s (890 irreducible k-points) on 4 vCPUs (AMD EPYC), summing to 52 s.", "BoltzTraP2, band interpolation and search for valleys (32 atoms, 15 bands, 81 irreducible k-points): 3 s on 4 vCPUs (AMD EPYC).", "Together these used 25 vCPU-hours."]}}